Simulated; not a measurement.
{"formula": "InTiNbO6", "space_group": "P-31c", "property": "electronic permittivity and Born charges", "method": {"name": "HSE06 perturbation theory, with the ions held, on the structure from r²SCAN", "program": "dft", "known_error": "In our tests of HSE06 on 19 crystals without moments, the electronic permittivity was typically 2% from the measured one, and at worst 35% too low."}, "notes": ["The indices and the reflectance, at normal incidence, hold well below the gap and above the vibrations, and the polarisability is by Clausius and Mossotti's relation. A single permittivity is a mean over directions, and the single index and the reflectance follow from the mean electronic permittivity. The principal indices are listed lowest first, and the birefringence is their spread.", "Tensors have x along a and y in the plane of a and b, and a Born tensor is that of the atom at its site's listed position, with a row for each direction of the field.", "The remaining notes are on the crystal's structure and ground state.", "In a wide-gap oxide of Ti, V, Nb, Ta, Mo or W, the gap in r²SCAN is typically 0 to 15% below the measured edge of absorption, by our tests."], "caution": "Some of these results are doubtful; see the notes after them.", "values": {"electronic_permittivity": 4.88, "refractive_index": 2.21, "principal_refractive_indices": [2.014, 2.3, 2.3], "birefringence": 0.286, "reflectance_below_the_gap": 0.142, "electronic_polarisability_Å3_per_formula_unit": 14.1, "electronic_permittivity_tensor": [[5.29, 0, 0], [0, 5.29, 0], [0, 0, 4.06]], "born_charges_e": [{"site": "In", "mean": 4.14, "tensor": [[3.9, -0.13, 0], [0.13, 3.9, 0], [0, 0, 4.61]]}, {"site": "Ti", "mean": 5.39, "tensor": [[6.43, 0, 0], [0, 6.43, 0], [0, 0, 3.31]]}, {"site": "Nb", "mean": 6.66, "tensor": [[7.77, 0, 0], [0, 7.77, 0], [0, 0, 4.43]]}, {"site": "O", "mean": -2.7, "tensor": [[-3.52, -0.66, 0.57], [-0.66, -2.52, -0.77], [0.58, -0.73, -2.06]]}]}, "structure": {"cell": {"a": 5.138, "c": 9.151}, "sites": [["In", "2b", 0, 0, 0], ["Ti", "2c", "1/3", "2/3", 0.25], ["Nb", "2d", "2/3", "1/3", 0.25], ["O", "12i", 0.0037, 0.3544, 0.1351]], "relaxed_in": "r²SCAN", "starting_structure": "a calculated one from the Alexandria database"}, "ground_state": {"method": "r²SCAN", "program": "dft", "energy_above_hull_meV_per_atom": 43, "magnetic_order": "none"}, "notes_on_the_results": {"notes": ["The structure's stability wasn't tested in HSE06. In r²SCAN a vibration at Γ is imaginary, at 80i cm⁻¹."]}, "run_times": {"this_property": ["HSE06 single point (18 atoms, 18 k-points): 8 s on 16 vCPUs (AMD EPYC).", "HSE06 DFPT permittivity and Born charges with their ground state (18 atoms, 18 k-points, further k-points of its own for the field's response): 43 s on 16 vCPUs (AMD EPYC).", "Together these used 14 vCPU-minutes."]}}